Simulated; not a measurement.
{"formula": "Hf2RuPd", "space_group": "P4/mmm", "property": "relaxed structure and formation energy", "method": {"name": "r²SCAN", "program": "dft", "known_error": "On alloys and other crystals with few anions or none in our tests, it missed measured formation enthalpies by 0.05 eV per atom and volumes by 1.5% on average. Its competing phases and elements may have used any of our builds. Put on one zero, their energies agreed within 0.13 meV per atom in nine of ten, but about one magnetic run in fifty ended in another state."}, "notes": ["A learned potential took the relaxation's first steps, and DFT finished it. No distortion of lower symmetry was looked for, except any that an order of spins or orbitals brings, so the crystal may be unstable against one.", "The values with spin–orbit coupling rest on a further run, with no atom moved. All the others leave it out.", "The hull is built from a list of measured and predicted phases of these elements, in the same method. Most of those were relaxed by a learned potential and then loosely by DFT, which in a few left the potential's cell as it was.", "In our tests the cohesive energies of 22 transition metals missed by 0.4 eV per atom on average, and a compound carries its elements' errors in proportion.", "The states at the Fermi level are averaged over about 0.1 eV.", "The formation energy is relative to hcp Hf, hcp Ru and fcc Pd (ferromagnetic in r²SCAN, unlike the real metal; the moments lower that metal by about 10 meV per Pd atom)."], "structure": {"cell": {"a": 3.226, "c": 6.718}, "sites": [["Hf", "2g", 0, 0, 0.2418], ["Ru", "1c", 0.5, 0.5, 0], ["Pd", "1d", 0.5, 0.5, 0.5]], "relaxed_in": "r²SCAN", "before_relaxation": {"source": "a calculated one from the Alexandria database", "space_group": "P4/mmm", "cell": {"a": 3.197, "c": 6.944}, "sites": [["Hf", "2g", 0, 0, 0.2384], ["Ru", "1c", 0.5, 0.5, 0], ["Pd", "1d", 0.5, 0.5, 0.5]]}}, "values": {"formation_energy_eV_per_atom": -0.713, "energy_above_hull_meV_per_atom": 61, "cohesive_energy_eV_per_atom": 6.49, "band_gap_eV": 0.0, "states_at_fermi_level_per_eV_per_atom": 0.66, "unenhanced_sommerfeld_coefficient_mJ_per_K2_per_mol_of_atoms": 1.55, "density_g_per_cm3": 13.41, "volume_Å3_per_atom": 17.48, "magnetic_order": "none", "formation_energy_with_spin_orbit_eV_per_atom": -0.719, "band_gap_with_spin_orbit_eV": 0.0, "states_at_fermi_level_with_spin_orbit_per_eV_per_atom": 0.68, "dimensions_of_bonding": 3, "is_polar": false, "nearest_neighbours_Å": {"Hf–Ru": 2.8, "Hf–Pd": 2.87}, "neighbours": {"Hf": "4 Ru at 2.80 Å, 4 Pd at 2.87 Å and 6 Hf (4 at 3.23, 1 at 3.25 and 1 at 3.47 Å)", "Ru": "8 Hf at 2.80 Å and 4 Ru at 3.23 Å", "Pd": "8 Hf at 2.87 Å and 4 Pd at 3.23 Å"}, "shortest_distances_of_other_pairs_Å": {"Ru–Pd": 3.36}, "lowest_mixture_of_other_formulas": [{"formula": "HfPd", "space_group": "Cmcm", "share_of_atoms": 0.5, "formation_energy_eV_per_atom": -0.684, "structure_is_from": "the Materials Project"}, {"formula": "HfRu", "space_group": "Pm-3m", "share_of_atoms": 0.5, "formation_energy_eV_per_atom": -0.864, "structure_is_from": "the Materials Project"}], "energy_above_that_mixture_meV_per_atom": 61}, "notes_on_the_results": {"notes": ["Another structure of this formula, one built by analogy in space group Fm-3m, lies 28 meV per atom above the crystal.", "No lower state came from starting with parallel or opposed spins."]}, "run_times": {"relaxation_and_ground_state": ["The learned potential PET-MAD, first guess at the structure, which DFT may not use (4 atoms): 11 s on 4 vCPUs (AMD EPYC).", "r²SCAN single point, 11 runs: from 7 s (4 atoms, 486 k-points, light settings) to 27 s (8 atoms, 216 k-points, spin-polarised, light settings) on 4 vCPUs (Intel Xeon), summing to 2.8 min.", "r²SCAN relaxation (4 atoms, 512 k-points, 5 steps): 15 s on 4 vCPUs (Intel Xeon).", "r²SCAN relaxation (4 atoms, 3,072 k-points, 6 steps): 21 s on 16 vCPUs (Intel Xeon).", "r²SCAN single point with band energies (4 atoms, 576 k-points, bands at 277 k-points): 17 s on 4 vCPUs (Intel Xeon).", "r²SCAN single point with density of states (4 atoms, 2,000 k-points): 35 s on 4 vCPUs (Intel Xeon).", "r²SCAN+SOC single point with density of states (4 atoms, 2,000 k-points): 23 s on 16 vCPUs (Intel Xeon).", "Together these used 28 vCPU-minutes."]}}